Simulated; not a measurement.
{"material": "amorphous Al₄₆Si₃₈Hf₁₆ oxide", "nominal_atomic_percent": {"Al": 16.61, "Hf": 5.78, "O": 63.9, "Si": 13.72}, "how_its_cells_were_made": "The learned potential PET-MAD-S 1.6 cooled 6 melts of about 99 atoms (starting temperature 3800 to 4300 K) at 83 to 94 K/ps, with its pressure corrected to DFT's, to 45% of their starting temperature, and then to 300 K in a few ps. VASP, in r²SCAN+rVV10 without spin, then relaxed each glass's atoms and volume at 0 K. Springs kept the hot anions from pairing. So fast a quench leaves more disorder than a real glass has, and the composition may really crystallise or unmix.", "cells": 6, "density": {"method": "The volume that VASP's r²SCAN+rVV10 gave after the learned potential's quench.", "known_error": "It was 4% from the measured density (root mean square) in 45 oxide glasses and dense films.", "g_per_cm3": 3.89}, "thermal_conductivity": {"method": "Calculated by the harmonic theory of Allen and Feldman, in r²SCAN+rVV10 without spin, by our plane-wave PAW DFT code. That relaxed each cell's atoms again at its volume, to 0.003 eV/Å, and found its force constants by perturbation theory, at 500 eV and Γ. They were interpolated to 4×4×4 wavevectors, with the long-ranged forces of the Born charges. A mode's diffusivity sums its couplings to the others by the heat flux, and we gave that sum's delta function a Gaussian's standard deviation of 1.4 to 1.5 meV, which is four spacings of the lower half of the modes. The modes have Bose–Einstein statistics, and the structure is frozen at every temperature. Anharmonicity, the long free paths of sound waves, any electrons' heat and a film's interfaces are left out.", "known_error": "It usually reads low, and it failed its check on films. For about 55 bulk oxide glasses at room temperature, it gave a median 0.8 of the measured value, and 0.65 to 1.1 for eight in ten. About a quarter of those were measured as diffusivities, which we multiplied by our own heat capacities. For 19 oxide and nitride films the median was 0.8 too, but that range was 0.5 to 1.6, and it predicted the changes between one laboratory's films no better than assuming none. In–Zn and In–Ga–Zn oxides read 0.45 to 0.75, and no oxide of Hf or Zr could be checked. Other temperatures are nearly unchecked, and the cold values can be much lower still, as Si₃N₄'s was at 100 K.", "numerical_tests": "In tests on three to fourteen oxide cells each, other k-points, a higher cutoff or HSE06 moved the value at 300 K by under 2%. Twice the atoms moved Al₂O₃'s by 2%, and SiO₂'s by −1 ± 8%. VASP's force constants, with our own sum, agreed within 3% in two cells.", "at_300_k_w_per_m_k": 0.878, "its_standard_error_over_the_cells": 0.01, "by_cell_at_300_k_w_per_m_k": {"1": 0.828, "2": 0.876, "3": 0.892, "4": 0.889, "5": 0.925, "6": 0.855}, "thermal_diffusivity_at_300_k_mm2_per_s": 0.41, "by_temperature_w_per_m_k": {"100 K": 0.391, "150 K": 0.57, "200 K": 0.704, "250 K": 0.803, "300 K": 0.878, "400 K": 0.978, "500 K": 1.04, "600 K": 1.08}}, "minimum_thermal_conductivity": {"method": "Cahill and Pohl's formula, for comparison, with the speeds of sound from Voigt's averages of VASP's r²SCAN+rVV10 elastic constants. For those a learned potential proposed how the ions follow a strain.", "known_error": "For about 75 oxides and nitrides, the value at 300 K was a median 1.0 times the measured one, and 0.7 to 1.6 for eight in ten. Such cells' Young's moduli average about a fifth under the measured ones, so the speeds are probably a tenth low.", "longitudinal_and_transverse_speeds_km_per_s": [5.77, 3.28], "at_300_k_w_per_m_k": 1.1, "at_high_temperature_w_per_m_k": 1.3}, "thermodynamics": {"method": "Our harmonic sums over the same r²SCAN+rVV10 modes of our DFT code, at constant volume.", "known_error": "They weren't checked against measurements. They leave out anharmonicity, expansion, the glass transition and the configurational entropy.", "heat_capacity_j_per_g_k": {"100 K": 0.191, "150 K": 0.307, "200 K": 0.405, "250 K": 0.486, "300 K": 0.551, "400 K": 0.644, "500 K": 0.704, "600 K": 0.743}, "vibrational_entropy_at_300_k_j_per_k_and_mole_of_atoms": 15.0, "zero_point_energy_mev_per_atom": 92.4}, "vibrations": {"method": "Our sums over the same harmonic r²SCAN+rVV10 modes and Allen–Feldman diffusivities of our DFT code, with the cells pooled. A participation ratio is 1 where all atoms share a mode's energy equally.", "known_error": "They weren't checked against measurements. In four cells of various glasses, VASP's wavenumbers agreed within about 5 cm⁻¹ (root mean square). So small a cell describes the lowest band poorly, and overstates a localised mode's participation ratio.", "columns": ["per cent of the modes", "their mean diffusivity in mm²/s", "per cent of the conductivity at 300 K", "their mean participation ratio at Γ", "per cent of the infrared intensity at Γ, by the Born charges of every cell"], "by_wavenumber_per_cm": {"0 to 100": [5.3, 0.735, 14.6, 0.21, 0.5], "100 to 200": [13.0, 0.507, 24.0, 0.39, 2.2], "200 to 300": [13.4, 0.444, 20.2, 0.45, 3.7], "300 to 400": [13.3, 0.398, 16.1, 0.44, 8.0], "400 to 500": [11.8, 0.333, 10.4, 0.42, 10.6], "500 to 600": [9.5, 0.291, 6.1, 0.35, 10.0], "600 to 700": [7.3, 0.264, 3.5, 0.29, 10.2], "700 to 800": [7.4, 0.237, 2.5, 0.24, 12.9], "800 to 900": [5.3, 0.171, 1.0, 0.15, 10.5], "900 to 1000": [5.3, 0.152, 0.7, 0.14, 11.3], "1000 to 1100": [5.1, 0.182, 0.6, 0.11, 11.6], "1100 to 1200": [2.8, 0.221, 0.3, 0.07, 7.2], "1200 to 1300": [0.4, 0.08, 0.0, 0.02, 1.1]}}, "dielectric_response": {"method": "Perturbation theory in r²SCAN+rVV10 by our DFT code, on a shifted 2×2×2 mesh, with the ions' part from the harmonic modes at Γ. One soft mode can dominate that part in a cell, so these are medians over every cell.", "known_error": "These weren't themselves checked against measurements. In 356 oxide cells both constants were a median 2% above those of a method in VASP, whose static constant erred by about 25% against measured oxides. That one was 1.6 to 1.8 times too high for five of nine films with much La or Zr, and only 0.4 to 0.6 of the four highest measured constants, those of Nb₂O₅, SrTa₂O₆, LaLuO₃ and a bismuth borate.", "electronic_dielectric_constant": 2.77, "static_dielectric_constant": 8.21, "mean_born_charges_e": {"Al": 2.8, "Hf": 4.43, "O": -1.83, "Si": 3.29}}, "run_times": ["r²SCAN+rVV10 relaxation, perturbation theory with a field and Allen–Feldman sums in our DFT code, 6 runs (97 to 102 atoms): 400 to 557 s each on 16 vCPUs (AMD EPYC, Intel Xeon)."]}